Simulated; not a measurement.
{"formula": "DyOF", "space_group": "R-3m", "property": "electronic permittivity and Born charges", "method": {"name": "HSE06 perturbation theory, with the ions held, on the structure from r²SCAN", "program": "our DFT code", "known_error": "In our tests of HSE06 on 19 crystals without moments, the electronic permittivity was typically 2% from the measured one, and at worst 35% too low, but no tested crystal had 4f in the core."}, "notes": ["The indices and the reflectance, at normal incidence, hold well below the gap and above the vibrations, and the polarisability is by Clausius and Mossotti's relation. A single permittivity is a mean over directions, and the single index and the reflectance follow from the mean electronic permittivity. The principal indices are listed lowest first, and the birefringence is their spread.", "Tensors have x along a and y in the plane of a and b, and a Born tensor is that of the atom at its site's listed position, with a row for each direction of the field.", "The structure's stability wasn't tested in HSE06.", "The remaining notes are on the crystal's structure and ground state.", "Dy is calculated as trivalent, with its 4f electrons held in the core, so their moment and levels are left out. Its PAW file is pslibrary's, regenerated with an added f projector that was set by agreement with VASP.", "The gap in r²SCAN is usually too narrow, but the 4f levels that are left out, above all Pr's and Tb's, can really lie inside a wide gap, and make the real one narrower still."], "values": {"electronic_permittivity": 3.13, "refractive_index": 1.77, "principal_refractive_indices": [1.732, 1.787, 1.787], "birefringence": 0.055, "reflectance_below_the_gap": 0.077, "electronic_polarisability_Å3_per_formula_unit": 3.87, "electronic_permittivity_tensor": [[3.19, 0, 0], [0, 3.19, 0], [0, 0, 3.0]], "born_charges_e": [{"site": "Dy", "mean": 3.69, "tensor": [[3.76, 0, 0], [0, 3.76, 0], [0, 0, 3.56]]}, {"site": "O", "mean": -2.24, "tensor": [[-2.41, 0, 0], [0, -2.41, 0], [0, 0, -1.91]]}, {"site": "F", "mean": -1.45, "tensor": [[-1.35, 0, 0], [0, -1.35, 0], [0, 0, -1.65]]}]}, "structure": {"cell": {"a": 3.789, "c": 18.845}, "sites": [["Dy", "6c", 0, 0, 0.2417], ["O", "6c", 0, 0, 0.1213], ["F", "6c", 0, 0, 0.3696]], "relaxed_in": "r²SCAN", "starting_structure": "a calculated one from the Materials Project"}, "ground_state": {"method": "r²SCAN", "program": "our DFT code", "energy_above_hull_meV_per_atom": 0, "magnetic_order_without_4f_moments": "none"}, "run_times": {"this_property": ["Our DFT code, HSE06 single point (6 atoms, 32 k-points): 9 s on 16 vCPUs (AMD EPYC).", "Our DFT code, HSE06 DFPT permittivity and Born charges with their ground state (6 atoms, 32 k-points, 32-point k-mesh for the field's response in a reduced basis, 400-point k-mesh for the sum of the electric susceptibility, 48-point k-mesh for the exact exchange in that response): 4.4 min on 32 vCPUs (AMD EPYC).", "Together these used 2.4 vCPU-hours."]}}